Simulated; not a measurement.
{"formula": "Mn3Co20B6", "space_group": "Fm-3m", "property": "electric field gradients and quadrupole couplings", "method": {"name": "r²SCAN", "program": "dft", "known_error": "In our tests on 74 crystals, none a known magnet or with a U, 83 quadrupole couplings lay typically 10% from the measured ones, but small ones can be far off, and in four salts with nearly degenerate d orbitals Fe's Mössbauer splittings were mostly 1.6 to 3 times too large."}, "notes": ["The gradients are for atoms at rest. Vzz is the tensor's principal value of largest size. A coupling is the size of eQVzz/h, for the isotope's tabulated quadrupole moment Q (Stone, IAEA, INDC(NDS)-0833, 2021). A site's number counts its element's sites in the structure's order.", "The gradients are those of the magnetic state, whose order, uneven filling of the orbitals or slight distortion can give a site a gradient or an asymmetry that the structure's symmetry forbids. Where it makes a site's atoms differ, the largest is given. An NQR line leaves out the hyperfine field of that order, which would split it.", "The remaining notes are on the crystal's structure and ground state.", "r²SCAN puts the magnetic metals Cr, Fe and Co too low in energy beside many of their compounds, so one that has been made can seem unstable, most of all where that element is among its competing phases.", "r²SCAN can give a metal moments that are too large, or that the real one lacks, and can choose the wrong order."], "caution": "Some of these results are doubtful; see the notes after them.", "structure": {"cell": {"a": 10.435}, "sites": [["Mn", "4a", 0, 0, 0], ["Mn", "8c", 0.25, 0.25, 0.25], ["Co", "32f", 0.3833, 0.3833, 0.3833], ["Co", "48h", 0, 0.173, 0.173], ["B", "24e", 0.2702, 0, 0]], "relaxed_in": "r²SCAN", "starting_structure": "a calculated one from the Materials Project"}, "values": {"sites": {"Mn1": {"Vzz_1e21_V_per_m2": 0.0}, "Mn2": {"Vzz_1e21_V_per_m2": 0.0}, "Co1": {"Vzz_1e21_V_per_m2": -2.55, "asymmetry": 0.0, "isotope": "59Co", "quadrupole_coupling_size_MHz": 25.9, "highest_NQR_line_MHz": 5.54}, "Co2": {"Vzz_1e21_V_per_m2": 4.47, "asymmetry": 0.26, "isotope": "59Co", "quadrupole_coupling_size_MHz": 45.4, "highest_NQR_line_MHz": 9.66}, "B": {"Vzz_1e21_V_per_m2": 0.29, "asymmetry": 0.0, "Vzz_axis": "along ⟨100⟩", "isotope": "11B", "quadrupole_coupling_size_MHz": 0.281, "highest_NQR_line_MHz": 0.14}}}, "ground_state": {"method": "r²SCAN", "program": "dft", "energy_above_hull_meV_per_atom": 44, "magnetic_order": "ferromagnetic"}, "notes_on_the_results": {"notes": ["Among the atoms of B, Vzz lies along 3 different directions.", "By Löwdin's projections, B's p orbital along the axis of Vzz holds 0.98 electrons, and the two across it 1.01 each on average. These counts move charge from anions to cations, so they compare only between sites with like neighbours, and to about 0.03 electron. In our tests an imbalance of under 0.2 electron followed the gradient poorly.", "At Co1 and Co2, a coarser mesh of k-points may change the gradient by up to a quarter, or by 0.04 × 10²¹ V/m² where it is small."]}, "run_times": {"this_property": ["r²SCAN single point with electric field gradients, 2 runs (29 atoms, spin-polarised): 23 s (7×7×7 k-mesh) and 35 s (6×6×6 k-mesh) on 16 vCPUs (AMD EPYC).", "r²SCAN single point (29 atoms, 7×7×7 k-mesh, spin-polarised): 42 s on 16 vCPUs (AMD EPYC).", "Together these used 27 vCPU-minutes."]}}